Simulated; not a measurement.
{"formula": "Nb5Co", "space_group": "Cmmm", "property": "Bader charges", "method": {"name": "r²SCAN, with Bader's analysis of the density", "program": "our DFT code", "known_error": "In our tests on over 100 crystals, our DFT code's and VASP's mean charges of an element differed by 0.01 e in the median, and by about 0.3 e at most, in perchlorates, where our DFT code's match a calculation with all the electrons."}, "notes": ["Sites are numbered by element in the order of the structure's list, and are given only where an element's atoms differ by 0.05 e or more.", "A Bader charge is not an oxidation state: in a salt it's usually smaller, and in an alloy it also counts how the atoms share the space.", "Our own script averages the atoms' charges, and gives any maximum of the density on a bond between two like atoms of a non-metal or metalloid to those atoms.", "Electrons between the atoms, as in an electride, count as an atom's unless the density has a maximum there.", "The remaining notes are on the crystal's structure and ground state.", "r²SCAN puts the magnetic metals Cr, Fe and Co too low in energy beside many of their compounds, so one that has been made can seem unstable, most of all where that element is among its competing phases.", "r²SCAN can give a metal moments that are too large, or that the real one lacks, and can choose the wrong order."], "caution": "The crystal's structure or ground state is in some doubt; see the notes after the results.", "structure": {"cell": {"a": 4.578, "b": 13.542, "c": 3.262}, "sites": [["Nb", "2a", 0, 0, 0], ["Nb", "4i", 0, 0.3396, 0], ["Nb", "4j", 0, 0.1641, 0.5], ["Co", "2c", 0.5, 0, 0.5]], "relaxed_in": "r²SCAN", "starting_structure": "a calculated one from the Alexandria database"}, "values": {"mean_charges_e": {"Nb": 0.18, "Co": -0.89}, "charges_of_unlike_sites_e": {"Nb1": 0.36, "Nb2": 0.24, "Nb3": 0.02}, "mean_basin_volumes_Å3": {"Nb": 17.0, "Co": 16.1}}, "ground_state": {"method": "r²SCAN", "program": "our DFT code", "energy_above_hull_meV_per_atom": 49, "magnetic_order": "ferromagnetic"}, "notes_on_the_results": {"notes": ["The remaining notes are on the crystal's structure and ground state.", "A non-collinear magnetic order, of which none was calculated, is likely to be lower."]}, "run_times": {"this_property": ["Our DFT code, r²SCAN single point with Bader charges (6 atoms, 864 k-points, spin-polarised): 80 s on 4 vCPUs (AMD EPYC)."]}}